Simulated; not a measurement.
{"formula": "TiNBr", "space_group": "Pmmn", "property": "point defect", "of": {"defect": "interstitial Ti"}, "method": {"name": "HSE06 supercell at one k-point, with the atoms held where r²SCAN+rVV10 left them after a search in PBEsol, and corrected for its size", "program": "VASP 6.6.1, with our DFT code for the band gap and the permittivities, our DFT code for the step to the valence-band top, and pydefect 0.10.1 for the correction", "known_error": "This sort of defect wasn't checked systematically, but donors' levels deeper than 0.1 eV were 0.3 eV from measured ones on average, and anion vacancies' 0.5 eV. Any check of this hybrid's levels against measurement, here or in the notes, used r²SCAN's step from the supercell's highest filled level to the valence-band top. None was repeated with the hybrid's own step, which is used here. That step is calculated in our DFT code, and is taken to be the same in VASP."}, "notes": ["Charges from +4 to +2 were calculated, in a supercell of 48 atoms whose images lie 10.3 Å apart. There, at one mean-value k-point, away from Γ, VASP relaxed nine defect structures with PBEsol, and then, with r²SCAN+rVV10, the best at each charge that the defect held. A relaxation stops, often at its first step in the second functional, once it is predicted to gain under 4 meV more in the first or 8 meV in the second, and that gain is counted. One that runs out of steps may have up to 50 meV left. The size correction (after Kumagai and Oba) uses a static permittivity of 5 to 78 by axis.", "Where Ti has a partly filled d or f shell, its levels are less sure, since its structures and spins come from semilocal functionals, and a hybrid too can misplace such a shell.", "Each charge's spin was chosen at a k-point that splits degenerate levels, and in PBEsol unless another came close there, so a higher one may be the true one. Only its likeliest places were calculated, so a lower one may have been missed. Only the nearest neighbours are listed, so longer bonds may be left out."], "caution": "Some of these results are doubtful; see the notes after them.", "structure": {"origin_choice": 2, "cell": {"a": 3.354, "b": 3.913, "c": 8.333}, "sites": [["Ti", "2a", 0.25, 0.25, 0.0903], ["N", "2b", 0.25, 0.75, 0.041], ["Br", "2b", 0.25, 0.75, 0.6718]], "relaxed_in": "r²SCAN+rVV10", "starting_structure": "a measured one from the Crystallography Open Database"}, "values": {"host_band_gap_eV": 1.6, "stable_charges": null, "transition_levels": [{"charges": "+4/+3", "above_valence_band_eV": 0.79, "below_conduction_band_eV": 0.81}, {"charges": "+3/+2", "above_valence_band_eV": null, "below_conduction_band_eV": null}, {"charges": "+2/+1", "above_valence_band_eV": null, "below_conduction_band_eV": null}, {"charges": "+1/0", "above_valence_band_eV": null, "below_conduction_band_eV": null}]}, "ground_state": {"method": "r²SCAN+rVV10", "program": "our DFT code", "energy_above_hull_meV_per_atom": 0, "magnetic_order": "none"}, "notes_on_the_results": {"notes": ["VASP then ran HSE06 on three of the defect's structures and on the perfect cell, with the atoms held. Those are the states that were stable in r²SCAN or might become so, with any other spin that lay lowest in PBEsol but that neither of the two could hold, and the hybrid hasn't tested any other charge. The valence-band top is the perfect cell's highest level, moved by HSE06's own step from its k-point to the true top, and the gap of 1.6 eV is HSE06's by our DFT code. The step from the perfect cell's highest filled level to the valence-band top is 0.39 eV, by two HSE06 runs in our DFT code on r²SCAN+rVV10's structures: the perfect supercell at its one k-point, and the crystal's own cell on a k-mesh. Having only one k-point shifts that level, usually downwards through the exact exchange, and counting the step from it cancels that error.", "As the Fermi level rises through the gap, the defect's charge seems to go from +4 to +3, then +2, then +1, then 0. (+4/+3) lies 0.79 eV above the valence-band top and 0.81 eV below the conduction-band bottom. (+3/+2) isn't settled: at a charge of +2, a further electron may well be held like the one before it, but this method can't show by how much. (+2/+1) isn't settled: at a charge of +2, a further electron may well be held like the one before it, but this method can't show by how much. (+1/0) isn't settled: at a charge of +1, a further electron may well be held like the one before it, but this method can't show by how much. It isn't known whether the defect can turn negative.", "Counting from the valence-band top, the study from r²SCAN+rVV10's energies, in the same gap, has (+4/+3) at 1.20 eV; (+3/+2) not settled; (+2/+1) not settled; (+1/0) not settled. That study's energy at a charge of +3 isn't plain r²SCAN's, whose self-interaction tends to spread a carrier. The trapped electron's energy is taken from its orbital, as calculated in the same structure without that carrier. Not all of that study's levels are settled. That study's figures are by VASP.", "At a charge of +4, it has 1 N at 1.83 Å and 4 Br at 2.56 Å. At a charge of +3, with one unpaired electron and 91% of the atoms' spin on one Ti, it has 1 N at 1.90 Å and 5 Br at 2.61 to 2.73 Å.", "At a charge of +4, HSE06 leaves a force of 0.9 eV/Å, net of any in the perfect cell, on an atom, so that state might gain up to some tenths of an eV by relaxing. With self-interaction taken out, the study in r²SCAN traps an electron 0.41 eV from the conduction-band bottom, at a charge of +3. Methods can differ by half an eV or more on such a carrier, even on one structure.", "These further numbers aren't settled. By HSE06's own states, at +4, +3 and +2, (+3/+2) lies 0.42 eV inside the conduction band.", "The remaining notes are on the crystal's structure and ground state.", "At its size, the gap in r²SCAN+rVV10 is typically 20 to 40% too narrow, by our tests, and can be under half the real one."]}, "run_times": {"this_property": ["Our DFT code, r²SCAN single point, 2 runs (6 atoms): 5 s (336 k-points) and 7 s (80 k-points) on 4 vCPUs.", "Our DFT code, r²SCAN single point with band energies, 2 runs (6 atoms, 210 k-points): 4 s (bands at 12 k-points) and 13 s (bands at 219 k-points) on 4 vCPUs.", "Our DFT code, HSE06 single point (6 atoms, 128 k-points): 12 s on 16 vCPUs (Intel Xeon).", "Our DFT code, r²SCAN single point with band energies (6 atoms, 216 k-points, bands at 4 k-points): 7 s on 4 vCPUs (Intel Xeon).", "Our DFT code, r²SCAN DFPT Γ-point phonons, permittivity and Born charges with their ground state (6 atoms, 210 k-points, 1,666-point k-mesh for the density and further k-points of its own for the field's response): 2.3 min on 16 vCPUs (Intel Xeon).", "pydefect, finite-size charge corrections, 19 runs: 2 to 4 s each on 4 vCPUs, summing to 44 s.", "Our DFT code, HSE06 single point of the perfect supercell for the step to the valence-band top (48 atoms, 1 k-point): 26 s on 16 vCPUs (Intel Xeon).", "Our DFT code, HSE06 single point with band edges for the step to the valence-band top (6 atoms, 168 k-points): 27 s on 16 vCPUs (Intel Xeon).", "Its runs, timed or not, include those on the perfect crystal, and the semilocal search for the defect's structures."]}}